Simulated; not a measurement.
{"formula": "BeSe", "space_group": "P6_3mc", "property": "large polarons", "method": {"name": "r²SCAN, by Fröhlich's model and Feynman's solution of it, from the band masses, the Born charges and the vibrations at Γ", "program": "dft", "known_error": "In our tests on six simple semiconductors and halides, the electrons' coupling lay within 20% of the value that follows from measurements in five (listed by Devreese, arXiv:cond-mat/0004497) and was half of it in CuCl (whose measured phonon we took from memory), and holes, edges of d or f bands and compounds of Pb, Bi or Po weren't tested."}, "notes": ["Spin–orbit coupling is left out. Where an edge is made of the levels of Se, other than s levels, it can change that carrier's mass severalfold, and the other values change with the mass.", "Masses are in electron masses, at the polar phonons' energy from each band edge, and α is the Fröhlich coupling. The model leaves out short-range forces, which can trap a carrier whatever its α.", "Here k is in the reciprocal vectors of the cell that is given.", "The remaining notes are on the crystal's structure and ground state.", "The gap in r²SCAN is typically 20 to 30% too narrow, by our tests."], "values": {"electron_frohlich_coupling": 0.39, "electron_polaron_binding_meV": 28, "electron_polaron_mass_m_e": 0.42, "hole_frohlich_coupling": 0.516, "hole_polaron_binding_meV": 37, "hole_polaron_mass_m_e": 0.88, "mean_longitudinal_polar_phonon_meV": 71}, "structure": {"cell": {"a": 3.64, "c": 6.004}, "sites": [["Be", "2b", "1/3", "2/3", 0], ["Se", "2b", "1/3", "2/3", 0.3738]], "relaxed_in": "r²SCAN", "starting_structure": "a calculated one from the Alexandria database"}, "ground_state": {"method": "r²SCAN", "program": "dft", "energy_above_hull_meV_per_atom": 7, "magnetic_order": "none"}, "notes_on_the_results": {"notes": ["ε∞ is 5.56 and ε₀ is 7.40, and 1/ε∞ − 1/ε₀, as a mean over directions, is 0.0446. The longitudinal polar modes that screen most lie at about 71 meV.", "Electrons, at K: the conductivity mass is 0.39, and α uses ⟨√m⟩² = 0.40. Summed over the polar modes, α is 0.39, and with a mean phonon of 71 meV the length √(ħ/2mω) is 11.6 Å. The polaron is bound by 27.8 meV, and its mass is 0.42. Another valley at a point near k = (0.5, 0, 0.38), 0.11 eV further from the gap, is left out.", "Holes, at Γ: the conductivity mass is 0.80, and α uses ⟨√m⟩² = 0.69, over 2 bands. Summed over the polar modes, α is 0.52, and with a mean phonon of 71 meV the length √(ħ/2mω) is 8.8 Å. The polaron is bound by 36.8 meV, and its mass is 0.88. By direction and band, the masses run from about 0.21 to 1.2 or more, so one mass stands for them only roughly.", "The remaining notes are on the crystal's structure and ground state.", "The crystal lies 7 meV per atom above another structure of this formula, one from the Materials Project in space group F-43m."]}, "run_times": {"this_property": ["r²SCAN DFPT Γ-point phonons, permittivity and Born charges with their ground state (4 atoms, 196 k-points, further k-points of its own for the field's response): 19 s on 4 vCPUs (AMD EPYC).", "r²SCAN single point with band energies, 6 runs (4 atoms, 196 k-points): from 4 s (bands at 1 k-point) to 5 s (bands at 15 k-points) on 4 vCPUs (AMD EPYC), summing to 29 s.", "Together these used 3.2 vCPU-minutes."]}}